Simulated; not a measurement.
{"formula": "HfNiP", "space_group": "P-6m2", "property": "orbital make-up of the electronic states", "method": {"name": "r²SCAN, with Löwdin's projections of the states", "program": "our DFT code", "known_error": "In our tests on 61 crystals, our DFT code and VASP agreed within 0.05 eV on a centre and 1 point on a share nine times in ten, but another choice of orbitals often changes a share by 10 to 60% of itself, and typically moves a centre by 0.1 eV, or by 0.3 for an early metal's d and 0.7 for a metal's p."}, "notes": ["Our DFT code projects the states on free atoms' orbitals, made orthogonal by Löwdin's method, and our own script averages over energy, so counts and shares are approximate.", "A shell's centre is the mean energy of the middle 80% of its filled states, over all its element's atoms, and its marks are the means around their 10% and 90% points. Its count includes its share of the bonds, so a formally empty shell has one too.", "Energies are from the Fermi level, and states are counted down to −12 eV, or −17 for Hf 5d and P 3p. A shell may have gaps between its marks, so its centre is a mean and needn't be a level. Weight in a distant band can pull a mark far out, and the centre too.", "Densities of states are of both spins, and are converged to about 5%, except beside narrow peaks and in dips. Those at the Fermi level are averaged over about 0.1 eV, so beside a steep edge they take in its tail.", "The rest of the states lies in shells that aren't named, such as most elements' outer s, or in no orbital, as between the atoms. Most metals' empty p shells aren't projected on, so their neighbours' counts and shares take in part of that weight.", "These states are calculated without spin–orbit coupling, which would split Hf 5d."], "structure": {"cell": {"a": 3.723, "c": 3.583}, "sites": [["Hf", "1a", 0, 0, 0], ["Ni", "1d", "1/3", "2/3", 0.5], ["P", "1f", "2/3", "1/3", 0.5]], "relaxed_in": "r²SCAN", "starting_structure": "a calculated one from the Alexandria database"}, "values": {"filled_shells": {"Hf 5d": {"electrons_per_atom": 3.2, "centre_eV": -3.14, "lower_mark_eV": null, "upper_mark_eV": -0.4}, "Ni 3d": {"electrons_per_atom": 8.8, "centre_eV": -2.71, "lower_mark_eV": -4.9, "upper_mark_eV": -1.3}, "P 3p": {"electrons_per_atom": 3.8, "centre_eV": -4.99, "lower_mark_eV": -7.0, "upper_mark_eV": -1.6}}, "states_at_the_fermi_level_per_eV_per_atom": 0.54, "mean_states_per_eV_per_atom_in_ranges_from_the_fermi_level": {"−1.5 to 0 eV": 0.59, "−0.3 to 0 eV": 0.51, "0 to 0.3 eV": 0.48, "0 to 1.5 eV": 0.24}, "shares_at_the_fermi_level_percent": {"Hf 5d": 60, "Ni 3d": 27, "P 3p": 5, "the rest": 9}, "states_at_the_fermi_level_per_eV_per_atom_of_its_element": {"Hf 5d": 0.97, "Ni 3d": 0.44, "P 3p": 0.081}}, "ground_state": {"method": "r²SCAN", "program": "our DFT code", "energy_above_hull_meV_per_atom": 0, "magnetic_order": "none"}, "notes_on_the_results": {"notes": ["Part of Hf 5d lies far down, among the s bands, which pull its lower mark down to −8.6 eV, so that isn't given as a value.", "Within 1.5 eV of the Fermi level the density of states, per eV and atom and averaged over about 0.1 eV, is highest (1.08) at the lower end of that range. Within 1.5 eV of the Fermi level it is lowest (0.048) at +1.15 eV."]}, "run_times": {"this_property": ["Our DFT code, r²SCAN single point with density of states (3 atoms, 1,210 k-points, 7,200-point k-mesh for the density of states): 20 s on 4 vCPUs (AMD EPYC)."]}}